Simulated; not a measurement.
{"formula": "Rh2CuGe", "space_group": "Fm-3m", "property": "surface energy and work function", "of": {"face": "(1 1 1)", "termination": "half a plane of Ge, with Rh at 0.86 Å beneath it as cut"}, "method": {"name": "r²SCAN on a slab", "program": "dft", "known_error": "In our r²SCAN tests, work functions were 0.2 eV too low on average and up to 0.7 (37 faces of 16 crystals), and five elements' mean surface energies within 21% of measurement; compounds' are untested."}, "notes": ["The surface stress is rough: in our test on one face of a metal, it went from 0.8 to 1.9 N/m with the mesh and the thickness.", "The cut leaves half of one plane on each side, and a face that ends in a whole plane can have very different values.", "The cut breaks 26.3 Rh–Ge (2.57 Å), 19.7 Cu–Ge (2.97 Å), 19.7 Rh–Rh (2.97 Å) and 13.1 Rh–Cu (2.57 Å) bonds per nm², for the two new faces together.", "The slab is bare and stoichiometric. A learned potential (PET-OMat) chose its cut and starting positions, from which r²SCAN relaxed it. A reconstruction may have been missed, and no other thickness was tried."], "structure": {"cell": {"a": 5.932}, "sites": [["Rh", "8c", 0.25, 0.25, 0.25], ["Cu", "4a", 0, 0, 0], ["Ge", "4b", 0.5, 0.5, 0.5]], "relaxed_in": "r²SCAN", "starting_structure": "a calculated one from the Open Quantum Materials Database", "slab": {"atoms": 40, "thickness_A": 17.1, "surface_cell": {"a": 4.19, "b": 7.27, "gamma": 90.0}}}, "values": {"surface_energy_J_per_m2": 2.1, "work_function_eV": 4.74, "tensile_surface_stress_averaged_over_directions_N_per_m": 1.0, "outer_atoms_move_out_from_slab_middle_A": {"Ge": -0.26}}, "ground_state": {"method": "r²SCAN", "program": "dft", "energy_above_hull_meV_per_atom": 0, "magnetic_order": "none"}, "notes_on_the_results": {"notes": ["Another cut of this face gives 2.06 J/m², as the mean of its two sides.", "Another cut of this face gives 2.02 J/m²."]}, "run_times": {"this_property": ["The learned potential PET-OMat, first guess at the structure, which DFT may not use (4 atoms): 8 s on 4 vCPUs (AMD EPYC).", "The learned potential PET-OMat, screening and relaxations of candidate slabs, 3 runs (at most 112 atoms): from 27 s (1 face) to 47 s (7 faces) on 16 vCPUs, summing to 1.7 min.", "r²SCAN relaxation in a fixed cell, 7 runs (cell with vacuum): from 17 s (20 atoms, 81 k-points, 5 steps) to 51 s (40 atoms, 49 k-points, 5 steps) on 16 vCPUs, summing to 3.8 min.", "r²SCAN single point, 8 runs: from 20 s (20 atoms, 169 k-points, cell with vacuum) to 68 s (40 atoms, 100 k-points, cell with vacuum) on 16 vCPUs, summing to 6.2 min.", "r²SCAN single point, 4 runs: from 29 s (4 atoms, 3,211 k-points) to 66 s (8 atoms, 2,200 k-points) on 4 vCPUs, summing to 3.0 min.", "Together these used 3.3 vCPU-hours.", "These runs were for 7 cuts of its faces together."]}}